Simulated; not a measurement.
{"formula": "C11H11Fe2NO7S2", "space_group": "P-1", "property": "electric field gradients and quadrupole couplings", "method": {"name": "r²SCAN+rVV10", "program": "dft", "known_error": "In our tests on 74 crystals, 83 quadrupole couplings of various elements lay typically 10% from the measured ones, and within 25% four times in five, though small ones can be far off."}, "notes": ["The gradients are for atoms at rest. Vzz is the tensor's principal value of largest size. A coupling is the size of eQVzz/h, for the isotope's tabulated quadrupole moment Q (Stone, IAEA, INDC(NDS)-0833, 2021). A site's number counts its element's sites in the structure's order.", "Our tests had no ²H, and no ¹⁴N in a molecule. Where water or a CH₃, NH₃ or NH₄ group turns, a measured coupling is an average, and can be far smaller.", "The remaining notes are on the crystal's structure and ground state.", "In a crystal of molecules, the gap in r²SCAN+rVV10 was typically 35 to 45% narrower than by G₀W₀ in our tests."], "caution": "Some of these results are doubtful; see the notes after them.", "structure": {"cell": {"a": 7.298, "b": 9.504, "c": 11.96, "alpha": 72.78, "beta": 77.31, "gamma": 86.24}, "sites": [["N", "2i", 0.2136, 0.3529, 0.282], ["H", "2i", 0.027, 0.3871, 0.4355], ["H", "2i", 0.0723, 0.6647, 0.7284], ["H", "2i", 0.1035, 0.3038, 0.1523], ["H", "2i", 0.1783, 0.1292, 0.3917], ["H", "2i", 0.2719, 0.3923, 0.4316], ["H", "2i", 0.3014, 0.1592, 0.242], ["H", "2i", 0.3182, 0.7128, 0.526], ["H", "2i", 0.2978, 0.9067, 0.5067], ["H", "2i", 0.42, 0.8384, 0.3867], ["H", "2i", 0.445, 0.7137, 0.696], ["H", "2i", 0.4565, 0.9086, 0.656], ["Fe", "2i", 0.0631, 0.2833, 0.7731], ["Fe", "2i", 0.2742, 0.6992, 0.1272], ["C", "2i", 0.0671, 0.1308, 0.7155], ["C", "2i", 0.0683, 0.3688, 0.2156], ["C", "2i", 0.1425, 0.1794, 0.9024], ["C", "2i", 0.166, 0.4207, 0.377], ["C", "2i", 0.2688, 0.3763, 0.6831], ["C", "2i", 0.27, 0.7859, 0.9754], ["C", "2i", 0.2818, 0.201, 0.3195], ["C", "2i", 0.3728, 0.8529, 0.1456], ["C", "2i", 0.3897, 0.8192, 0.4833], ["C", "2i", 0.4676, 0.1901, 0.3584], ["C", "2i", 0.4741, 0.5858, 0.1119], ["O", "2i", 0.0619, 0.0333, 0.6783], ["O", "2i", 0.1857, 0.1163, 0.9907], ["O", "2i", 0.2575, 0.8388, 0.8779], ["O", "2i", 0.4022, 0.4411, 0.6275], ["O", "2i", 0.3928, 0.4841, 0.9004], ["O", "2i", 0.4352, 0.9529, 0.1591], ["O", "2i", 0.437, 0.1817, 0.4818], ["S", "2i", 0.0439, 0.5574, 0.1214], ["S", "2i", 0.1647, 0.6226, 0.3266]], "relaxed_in": "r²SCAN+rVV10", "starting_structure": "a measured one from the Crystallography Open Database"}, "values": {"sites": {"N": {"Vzz_1e21_V_per_m2": -11.9, "asymmetry": 0.02, "Vzz_axis": "at 74° to its shortest bond (to C)", "isotope": "14N", "quadrupole_coupling_size_MHz": 5.87, "highest_NQR_line_MHz": 4.43}, "H1": {"Vzz_1e21_V_per_m2": 2.53, "asymmetry": 0.05, "isotope": "2H", "quadrupole_coupling_size_MHz": 0.175, "highest_NQR_line_MHz": 0.133}, "H2": {"Vzz_1e21_V_per_m2": 2.56, "asymmetry": 0.04, "isotope": "2H", "quadrupole_coupling_size_MHz": 0.177, "highest_NQR_line_MHz": 0.135}, "H3": {"Vzz_1e21_V_per_m2": 2.68, "asymmetry": 0.06, "isotope": "2H", "quadrupole_coupling_size_MHz": 0.185, "highest_NQR_line_MHz": 0.142}, "H4": {"Vzz_1e21_V_per_m2": 2.58, "asymmetry": 0.07, "isotope": "2H", "quadrupole_coupling_size_MHz": 0.179, "highest_NQR_line_MHz": 0.137}, "H5": {"Vzz_1e21_V_per_m2": 2.63, "asymmetry": 0.07, "isotope": "2H", "quadrupole_coupling_size_MHz": 0.182, "highest_NQR_line_MHz": 0.139}, "H6": {"Vzz_1e21_V_per_m2": 2.7, "asymmetry": 0.07, "isotope": "2H", "quadrupole_coupling_size_MHz": 0.187, "highest_NQR_line_MHz": 0.143}, "H7": {"Vzz_1e21_V_per_m2": 2.69, "asymmetry": 0.08, "isotope": "2H", "quadrupole_coupling_size_MHz": 0.186, "highest_NQR_line_MHz": 0.143}, "H8": {"Vzz_1e21_V_per_m2": 2.63, "asymmetry": 0.08, "isotope": "2H", "quadrupole_coupling_size_MHz": 0.182, "highest_NQR_line_MHz": 0.14}, "H9": {"Vzz_1e21_V_per_m2": 2.8, "asymmetry": 0.08, "isotope": "2H", "quadrupole_coupling_size_MHz": 0.194, "highest_NQR_line_MHz": 0.149}, "H10": {"Vzz_1e21_V_per_m2": 2.59, "asymmetry": 0.07, "isotope": "2H", "quadrupole_coupling_size_MHz": 0.179, "highest_NQR_line_MHz": 0.138}, "H11": {"Vzz_1e21_V_per_m2": 2.61, "asymmetry": 0.07, "isotope": "2H", "quadrupole_coupling_size_MHz": 0.181, "highest_NQR_line_MHz": 0.138}, "Fe1": {"Vzz_1e21_V_per_m2": -3.68, "asymmetry": 0.35}, "Fe2": {"Vzz_1e21_V_per_m2": -4.3, "asymmetry": 0.22}, "C1": {"Vzz_1e21_V_per_m2": -6.75, "asymmetry": 0.1}, "C2": {"Vzz_1e21_V_per_m2": -2.24, "asymmetry": 0.69}, "C3": {"Vzz_1e21_V_per_m2": -6.67, "asymmetry": 0.11}, "C4": {"Vzz_1e21_V_per_m2": -2.55, "asymmetry": 0.69}, "C5": {"Vzz_1e21_V_per_m2": -6.63, "asymmetry": 0.03}, "C6": {"Vzz_1e21_V_per_m2": -6.68, "asymmetry": 0.12}, "C7": {"Vzz_1e21_V_per_m2": 2.64, "asymmetry": 0.27}, "C8": {"Vzz_1e21_V_per_m2": -6.66, "asymmetry": 0.11}, "C9": {"Vzz_1e21_V_per_m2": 3.87, "asymmetry": 0.05}, "C10": {"Vzz_1e21_V_per_m2": 3.62, "asymmetry": 0.25}, "C11": {"Vzz_1e21_V_per_m2": -6.74, "asymmetry": 0.02}, "O1": {"Vzz_1e21_V_per_m2": 1.41, "asymmetry": 0.84, "isotope": "17O", "quadrupole_coupling_size_MHz": 0.873, "highest_NQR_line_MHz": 0.237}, "O2": {"Vzz_1e21_V_per_m2": 1.4, "asymmetry": 0.47, "isotope": "17O", "quadrupole_coupling_size_MHz": 0.864, "highest_NQR_line_MHz": 0.249}, "O3": {"Vzz_1e21_V_per_m2": 1.17, "asymmetry": 0.89, "isotope": "17O", "quadrupole_coupling_size_MHz": 0.727, "highest_NQR_line_MHz": 0.196}, "O4": {"Vzz_1e21_V_per_m2": -1.33, "asymmetry": 0.22, "isotope": "17O", "quadrupole_coupling_size_MHz": 0.823, "highest_NQR_line_MHz": 0.245}, "O5": {"Vzz_1e21_V_per_m2": -1.22, "asymmetry": 0.56, "isotope": "17O", "quadrupole_coupling_size_MHz": 0.756, "highest_NQR_line_MHz": 0.215}, "O6": {"Vzz_1e21_V_per_m2": 1.29, "asymmetry": 0.39, "isotope": "17O", "quadrupole_coupling_size_MHz": 0.8, "highest_NQR_line_MHz": 0.233}, "O7": {"Vzz_1e21_V_per_m2": -19.0, "asymmetry": 0.86, "isotope": "17O", "quadrupole_coupling_size_MHz": 11.8, "highest_NQR_line_MHz": 3.19}, "S1": {"Vzz_1e21_V_per_m2": 14.2, "asymmetry": 0.79, "isotope": "33S", "quadrupole_coupling_size_MHz": 23.9, "highest_NQR_line_MHz": 13.1}, "S2": {"Vzz_1e21_V_per_m2": 13.9, "asymmetry": 0.77, "isotope": "33S", "quadrupole_coupling_size_MHz": 23.3, "highest_NQR_line_MHz": 12.7}}}, "ground_state": {"method": "r²SCAN+rVV10", "program": "dft", "energy_above_hull_meV_per_atom": 298, "magnetic_order": "none"}, "notes_on_the_results": {"notes": ["By Löwdin's projections, N's p orbital along the axis of Vzz holds 1.68 electrons, and the two across it 1.13 each on average. These counts move charge from anions to cations, so they compare only between sites with like neighbours, and to about 0.03 electron. In our tests such counts followed large changes of a gradient, but not always those of about 10%.", "Where the asymmetry is near 1, Vzz's sign and axis say little.", "The remaining notes are on the crystal's structure and ground state.", "Its volume ends 6% smaller than in the measured structure from which it began. The calculation leaves out thermal and zero-point expansion."]}, "run_times": {"this_property": ["r²SCAN+rVV10 single point with electric field gradients (68 atoms, 60 k-points): 65 s on 16 vCPUs (Intel Xeon).", "r²SCAN+rVV10 single point (68 atoms, 60 k-points): 2.5 min on 16 vCPUs (Intel Xeon).", "Together these used 57 vCPU-minutes."]}}